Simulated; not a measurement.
{"material": "amorphous Ca₂La₂O₅ on 4H-SiC", "family": "amorphous insulators on GaN and silicon carbide", "design": {"channel": "4H-SiC", "host": "Ca", "guest": "La", "share": 0.5, "nitrogen": 0}, "what": "band alignment of amorphous Ca₂La₂O₅ on 4H-SiC(0001)", "method": "The line-up is the mean of 10 stacks in r²SCAN, and the insulator's edges are the median of 6 vibrating cells in dielectric-dependent PBE0. All were quenched with the learned potential PET-MAD. The channel's edges are HSE06's, with spin–orbit coupling. The code is our DFT code, but for the channel's lattice and spin–orbit shift and the permittivity, which are VASP's. The interfaces are abrupt, with no interlayer. A stack has a gap if r²SCAN gives it over 0.3 eV at its one k-point. The others are averaged in, and the barriers are unsound if they are the majority. The optical permittivity is from r²SCAN in VASP.", "check_against_measurements": {"summary": "Barriers for holes were compared with 18 photoemission values from three groups, mostly of simple oxides on GaN. A change of insulator within one group's values was 0.63 eV off, against 1.03 eV for predicting no change, but among the metal oxides alone it was hardly better than predicting no change. Barriers for electrons failed the same check (1.6 eV off, no better than no change), and oxynitrides, the interface's own dipole and the other properties are unchecked.", "properties": {"barrier for holes": {"bar": "missed, with an error in a change of 0.63 eV, where 0.5 was allowed and predicting no change gives 1.03", "least_change_taken_as_resolved": "0.65 eV"}}, "failed": {"barrier for electrons": "an error in a change of 1.63 eV, against a bar of 0.50 and 1.60 for predicting no change"}}, "known_limit": "Against 12 measured cases on GaN and SiC, ten of this method's conduction edges were within about 0.8 eV, as often high as low. MgO's was about 3 eV too low, and that of an oxide of Al and Ti 1.5 eV too high. So a change in the barrier for electrons between insulators was no better than predicting none.", "caveats": ["By our own rule, a cell is partly crystallised if its cations' strongest Bragg peak is over half a perfect crystal's. Glassy ones have 0.15 to 0.4 of it, and some lie between.", "The hybrid's gaps of these glasses can miss those of real films by about 2 eV either way. Silica's is 9.9 eV against a measured 8.9 (Afanas'ev and Stesmans, 2000), and MgO's barriers on GaN are 2.3 eV for holes and 0.1 for electrons, against a measured 1.2 and 2.8 (Supardan and colleagues, 2019)."], "percent_of_stacks_with_a_gap": 100.0, "channel_gap_ev": 3.137, "values": {"electron_barrier_ev": -0.136, "hole_barrier_ev": 2.055, "insulator_gap_ev": 5.056, "density_g_cm3": 4.47, "optical_permittivity": 3.623}, "standard_errors_of_sampling": {"electron_barrier_ev": 0.132, "hole_barrier_ev": 0.106, "insulator_gap_ev": 0.112, "density_g_cm3": 0.034, "optical_permittivity": 0.024}, "partly_crystallised_but_counted_with_the_rest": {"stacks": "2 of 10", "cells_of_the_glass": "0 of 6"}, "definitions": "The barrier for holes is the channel's valence edge less the insulator's, and that for electrons is the insulator's conduction edge less the channel's. By our own rule, the glass's valence edge passes over one filled level for every 20 anions, which in oxides usually puts it 0.2 to 0.7 eV under the highest, and with nitrogen can put it further. Its conduction edge passes over up to as many empty levels that are spread over fewer than ten atoms.", "run_times": ["r²SCAN and HSE06 on the channel's crystal in our DFT code (8 atoms): 8 s on 16 vCPUs (Intel Xeon).", "melt, quench and vibrations of the glass with PET-MAD, 6 runs (99 atoms): 1,906 to 2,664 s each on 4 vCPUs (AMD EPYC).", "r²SCAN relaxation of the glass in our DFT code, 6 runs (99 atoms): 201 to 595 s each on 16 vCPUs (AMD EPYC).", "levels of the glass in our DFT code, once with HSE06 and twice with dielectric-dependent PBE0, 6 runs (99 atoms): 333 to 953 s each on 16 vCPUs (AMD EPYC, Intel Xeon).", "melt and quench of the insulator on the channel with PET-MAD, 10 runs (270 atoms): 987 to 1,570 s each on 16 vCPUs (AMD EPYC, Intel Xeon).", "r²SCAN relaxation of the stack in our DFT code, 10 runs (366 atoms): 241 to 545 s each on 16 vCPUs (AMD EPYC, Intel Xeon)."]}